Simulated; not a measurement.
{"formula": "AcGaO3", "space_group": "Pm-3m", "property": "electric field gradients and quadrupole couplings", "method": {"name": "r²SCAN", "program": "dft", "known_error": "In our tests on 74 crystals, 83 quadrupole couplings of various elements lay typically 10% from the measured ones, and within 25% four times in five, though small ones can be far off."}, "notes": ["The gradients are for atoms at rest. Vzz is the tensor's principal value of largest size. A coupling is the size of eQVzz/h, for the isotope's tabulated quadrupole moment Q (Stone, IAEA, INDC(NDS)-0833, 2021).", "The values leave out spin–orbit coupling.", "The remaining notes are on the crystal's structure and ground state.", "The gap in r²SCAN is typically 20 to 30% too narrow, by our tests."], "values": {"sites": {"Ga": {"Vzz_1e21_V_per_m2": 0.0}, "Ac": {"Vzz_1e21_V_per_m2": 0.0}, "O": {"Vzz_1e21_V_per_m2": 5.74, "asymmetry": 0.0, "Vzz_axis": "along ⟨100⟩ (towards a neighbouring Ga)", "isotope": "17O", "quadrupole_coupling_size_MHz": 3.55, "highest_NQR_line_MHz": 1.07}}}, "structure": {"cell": {"a": 3.944}, "sites": [["Ga", "1a", 0, 0, 0], ["Ac", "1b", 0.5, 0.5, 0.5], ["O", "3d", 0.5, 0, 0]], "relaxed_in": "r²SCAN", "starting_structure": "a calculated one from the Materials Project"}, "ground_state": {"method": "r²SCAN", "program": "dft", "energy_above_hull_meV_per_atom": 0, "magnetic_order": "none"}, "notes_on_the_results": {"notes": ["Among the atoms of O, Vzz lies along 3 different directions.", "By Löwdin's projections, O's p orbital along the axis of Vzz holds 1.58 electrons, and the two across it 1.70 each on average. These counts move charge from anions to cations, so they compare only between sites with like neighbours, and to about 0.03 electron. In our tests an imbalance of under 0.2 electron followed the gradient poorly."]}, "run_times": {"this_property": ["r²SCAN single point with electric field gradients (5 atoms, 686 k-points): 7 s on 4 vCPUs (Intel Xeon).", "r²SCAN single point (5 atoms, 686 k-points): 8 s on 4 vCPUs (Intel Xeon).", "Together these used 60 vCPU-seconds."]}}